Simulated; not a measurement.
{"formula": "Er2CdS4", "space_group": "Fd-3m", "property": "effective masses", "method": {"name": "r²SCAN without spin–orbit coupling or phonons, as the bare bands' conductivity masses, averaged over each edge's carriers at 300 K", "program": "Our DFT code and BoltzTraP2 26.3.1", "known_error": "We have no test with 4f electrons in the core, and in our tests against HSE06 with spin–orbit coupling, r²SCAN's mean masses were 8% off for the electrons of 12 semiconductors and 13% off for the holes of nine, which were mostly too light."}, "notes": ["The distance to the next band is the least at one k-point, among the states within 0.1 eV of the edge.", "Real 4f levels, which are left out, can lie within the gap, and then take the place of a band edge.", "Spin–orbit coupling splits a degenerate valence top, and in our tests on nine cubic crystals made the holes' density-of-states mass 1.8 times lighter.", "The remaining notes are on the crystal's structure and ground state.", "Er is calculated as trivalent, with its 4f electrons held in the core, so their moment and levels are left out. Its PAW file is pslibrary's, regenerated with an added f projector that was set by agreement with VASP.", "The gap in r²SCAN is typically 20 to 30% too narrow, by our tests."], "caution": "The crystal's structure or ground state is in some doubt; see the notes after the results.", "structure": {"origin_choice": 2, "cell": {"a": 11.155}, "sites": [["Er", "16c", 0, 0, 0], ["Cd", "8b", 0.375, 0.375, 0.375], ["S", "32e", 0.2425, 0.2425, 0.2425]], "relaxed_in": "r²SCAN", "starting_structure": "a measured one from the Crystallography Open Database"}, "values": {"electron_mass_mₑ": 0.27, "electron_density_of_states_mass_mₑ": 0.26, "effective_density_of_conduction_states_at_300_K_per_cm3": 3.4e+18, "conduction_bottom_at": "Γ", "distance_to_the_next_conduction_band_eV": 1.15, "hole_mass_mₑ": 1.0, "hole_density_of_states_mass_mₑ": 2.6, "effective_density_of_valence_states_at_300_K_per_cm3": 1.1e+20, "valence_top_at": "Γ", "distance_to_the_next_valence_band_eV": 0.0}, "ground_state": {"method": "r²SCAN", "program": "our DFT code", "energy_above_hull_meV_per_atom": 0, "magnetic_order_without_4f_moments": "none"}, "notes_on_the_results": {"notes": ["Three bands meet at the valence top.", "The remaining notes are on the crystal's structure and ground state.", "Learned potentials relaxed some other structures of this formula and put them higher, and DFT didn't calculate them, so one may still be lower."]}, "run_times": {"this_property": ["Our DFT code, r²SCAN single point with band energies, 2 runs (14 atoms, 3×3×3 k-mesh): 10 s (bands at 40 k-points) and 12 s (bands at 16 k-points) on 4 vCPUs (AMD EPYC).", "Our DFT code, r²SCAN single point with band energies, 4 runs (14 atoms, 3×3×3 k-mesh): from 9 s (bands at 106 k-points) to 17 s (bands at 320 k-points) on 16 vCPUs (AMD EPYC), summing to 51 s.", "BoltzTraP2, band interpolation and Boltzmann transport (14 atoms, 4 bands, 202 irreducible k-points): 5 s on 4 vCPUs (AMD EPYC).", "Together these used 15 vCPU-minutes."]}}